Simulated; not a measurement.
{"title": "The resistivity that dilute Rh adds to MoSi2", "method": "Plane-wave PAW DFT in our DFT code, at 570 eV with a Fermi–Dirac smearing of 0.1 eV. In a small cell of 81 sites, r²SCAN relaxed each defect from one or more shaken starts with no symmetry, and the lowest end was searched for lower electronic and magnetic states in each functional but LAK, which is run without spin, and only where r²SCAN finds no moment. A moment that gains under 0.01 eV is dropped. That form, and up to two within 0.2 eV of it, were then relaxed with their symmetry held in a large cell of 225 sites at the crystal's own lattice, which chose between them. The resistivity is that of a lone defect in the infinite metal, to all orders in the large cell's self-consistent potential (on 4×4×4 k-points), and is averaged over its equivalent sites and orientations. One at.% is one defect for each 100 of the crystal's atoms. PBEsol, RPBE and LAK take the same structure, scaled to their own volume of the crystal. It's the cold, dilute limit, with no phonons, clusters or Kondo effect, and with no spin–orbit coupling unless that is named.", "our tests": "In our r²SCAN tests on about ten symmetric defects in six good metals, a denser mesh or a smearing of 0.04 eV changed the resistivity by at most 2%, and a cell of half the size by at most 4% (or 5% for one very weak scatterer). On 28 impurities' places, about twice as many fresh starts of the same kinds found nothing lower by more than about 0.01 eV, but other kinds of start often did. The functionals' spread is no bound on the error. Where H, B, C, N, O, F, P, S, Cl or Ar stands for a host atom, it was also searched from farther off that site. That found a lower form or pair at about one site in five, as their records say. Other guests had that search only in a few roomy hosts. About 600 of the searched sites also had a wider search in VASP, which led to a still lower form or pair at about 4% of them, so some of the rest probably have one too.", "lab check": "This method passed its lab check on elemental metals. The main method differed from the measured residual resistivities of 67 solutes and vacancies, in 12 elemental metals, by 30% on average, where our limit for passing is 35%. The 6 vacancies were off by a factor of 1.6 on average (5 too high), and the 12 solutes in cobalt by a factor of 1.6 on average (11 too low). The worst was a magnetic solute, too low by a factor of 4.9 in r²SCAN, but within a quarter in three other functionals. The main method differed from 6 less certain values, among them Ru's only two, by a factor of 2.3 on average. We found no measurement for Rh, Ir or a compound.", "host": {"formula": "MoSi2", "structure": "C11b", "space group": "I4/mmm (139)", "a, b and c in r²SCAN, Å": [3.202, 3.202, 7.819]}, "defects": [{"defect": "Rh on the Mo site", "the added resistivity in the dilute limit, in µΩ·cm per at.%, as a mean over directions": {"r²SCAN": 124.0, "PBEsol": 105.0, "RPBE": 113.0, "LAK": 154.0}, "the methods' range, as % of their mean": 40, "that resistivity along each axis, in r²SCAN": {"a": 143.0, "c": 87.6}, "that resistivity from the small cell, in r²SCAN": {"relaxed": 119.0, "with the host's atoms left on their sites": 122.0}, "the relaxed defect, in r²SCAN": {"nearest atoms' distances from it, Å (and those of their sites in the perfect crystal)": ["8 Si at 2.63 (2.60)", "2 Si at 2.65 (2.62)", "4 Mo at 3.19 (3.20)"], "largest move of a host atom, Å": 0.03, "swelling of the crystal at a fixed number of sites, Å³, from the stress": -0.7, "Bader charge, e": -0.77, "host atoms' median Bader charges, e": {"Mo": 0.15, "Si": -0.08}}, "search": {"starts": 1}, "doubts": ["Some of these results are doubtful; see the notes after them."], "notes_on_the_results": {"doubts": ["Defects add very much in this crystal, as they do in semimetals. The value is only the slope at vanishing concentration, with the pure, cold crystal's Fermi level. A whole at.% would shift and blur the bands, and may add far less, as it may at room temperature.", "In r²SCAN, PBEsol, RPBE and LAK the program warns that the defect's disturbance fills the supercell."]}}, {"defect": "Rh on the Si site", "the added resistivity in the dilute limit, in µΩ·cm per at.%, as a mean over directions": {"r²SCAN": 294.0, "PBEsol": 255.0, "RPBE": 274.0, "LAK": 352.0}, "the methods' range, as % of their mean": 33, "that resistivity along each axis, in r²SCAN": {"a": 347.0, "c": 188.0}, "that resistivity from the small cell, in r²SCAN": {"relaxed": 427.0, "with the host's atoms left on their sites": 296.0}, "the relaxed defect, in r²SCAN": {"nearest atoms' distances from it, Å (and those of their sites in the perfect crystal)": ["4 Si at 2.46 (2.56)", "1 Si at 2.61 (2.71)", "1 Mo at 2.65 (2.49)", "4 Mo at 2.75 (2.67)"], "largest move of a host atom, Å": 0.16, "distance from the site's middle, Å": 0.13, "swelling of the crystal at a fixed number of sites, Å³, from the stress": 5.3, "Bader charge, e": -0.84, "host atoms' median Bader charges, e": {"Mo": 0.16, "Si": -0.08}}, "search": {"starts": 1}, "doubts": ["Some of these results are doubtful; see the notes after them."], "notes_on_the_results": {"doubts": ["Defects add very much in this crystal, as they do in semimetals. The value is only the slope at vanishing concentration, with the pure, cold crystal's Fermi level. A whole at.% would shift and blur the bands, and may add far less, as it may at room temperature.", "The small cell's value is 45% higher, so the large one's may not have converged.", "In r²SCAN, PBEsol, RPBE and LAK the program warns that the defect's disturbance fills the supercell."]}}], "where it sits": {"about": "Each place's energy over the lowest one's, in eV, with any host atom that it replaces returned to the crystal. Vibrations are left out, and this doesn't say how much dissolves. The energies depend on the host's chemical potentials, and are given at the two outer bounds, where one of its own point defects costs nothing. A compound that forms a second phase first can stop an eV or more short of either. A functional is left out if those defects lack it, or if in it they would form by themselves. A place that is lowest at both bounds is lowest at any composition, and otherwise these don't settle it.", "at the bound that is rich in Mo": {"on the Mo site": {"r²SCAN": 2.04, "PBEsol": 2.14, "RPBE": 2.01}, "on the Si site": {"r²SCAN": 0.0, "PBEsol": 0.0, "RPBE": 0.0}}, "at the bound that is rich in Si": {"on the Mo site": {"r²SCAN": 0.0, "PBEsol": 0.0, "RPBE": 0.0}, "on the Si site": {"r²SCAN": 6.81, "PBEsol": 6.48, "RPBE": 6.02}}, "halfway between those": {"on the Mo site": {"r²SCAN": 0.0, "PBEsol": 0.0, "RPBE": 0.0}, "on the Si site": {"r²SCAN": 2.39, "PBEsol": 2.17, "RPBE": 2.0}}}, "series": ["The resistivity of Rh in place of an atom in conductors for wiring (those whose own defects typically add over 60 µΩ·cm per at.%)", "The resistivity of foreign atoms on the Mo site of MoSi2", "The resistivity of foreign atoms on the Si site of MoSi2"], "structures, in r²SCAN": {"crystal": {"primitive vectors, Å": [[0.0, -3.2017, 0.0], [-3.2017, 0.0, 0.0], [1.6009, -1.6009, -3.9094]], "atoms, Å": ["Mo 0 0 0", "Si -1.6009 -1.6009 -1.288", "Si 0 -3.2017 -2.6215"], "supercell, in primitive vectors": [[0, 5, 0], [-5, 0, 0], [-4, 4, 3]]}, "Rh on the Mo site": {"place in the crystal, Å": [0.0, 0.0, 0.0], "nearest atoms, from there": ["Rh 0 0 0", "Si 1.621 1.621 1.292", "Si -1.621 1.621 1.292", "Si 1.621 -1.621 1.292", "Si -1.621 -1.621 1.292", "Si -1.621 1.621 -1.292", "Si 1.621 1.621 -1.292", "Si -1.621 -1.621 -1.292", "Si 1.621 -1.621 -1.292", "Si 0 0 2.647", "Si 0 0 -2.647", "Mo 0 -3.195 0", "Mo 0 3.195 0", "Mo -3.195 0 0", "Mo 3.195 0 0", "Si 0 3.201 2.614", "Si -3.201 0 2.614", "Si 3.201 0 2.614", "Si 0 -3.201 2.614", "Si 0 3.201 -2.614", "Si -3.201 0 -2.614", "Si 3.201 0 -2.614", "Si 0 -3.201 -2.614"]}, "Rh on the Si site": {"place in the crystal, Å": [-1.601, -1.601, -1.288], "nearest atoms, from there": ["Rh 0 0 -0.131", "Si 0 0 2.48", "Si 1.528 1.528 -1.314", "Si -1.528 1.528 -1.314", "Si 1.528 -1.528 -1.314", "Si -1.528 -1.528 -1.314", "Mo 1.643 -1.643 1.333", "Mo -1.643 -1.643 1.333", "Mo 1.643 1.643 1.333", "Mo -1.643 1.643 1.333", "Mo 0 0 -2.785", "Si 0 -3.169 0.01", "Si 0 3.169 0.01", "Si -3.169 0 0.01", "Si 3.169 0 0.01", "Si 0 3.203 2.587", "Si 3.203 0 2.587", "Si -3.203 0 2.587", "Si 0 -3.203 2.587", "Mo 0 3.217 -2.63", "Mo -3.217 0 -2.63", "Mo 3.217 0 -2.63", "Mo 0 -3.217 -2.63", "Si -3.189 -3.189 -0.005", "Si 3.189 -3.189 -0.005", "Si -3.189 3.189 -0.005", "Si 3.189 3.189 -0.005"]}}, "run_times": ["r²SCAN relaxation of the perfect crystal in our DFT code (3 atoms): 12 s on 8 vCPUs (AMD EPYC).", "r²SCAN relaxations from several starts, without symmetry, in our DFT code, 2 runs (81 atoms): 530 to 547 s each on 16 vCPUs (Intel Xeon, Intel Xeon 6975P-C).", "r²SCAN search for lower electronic states in our DFT code, 2 runs (81 atoms): 648 to 1,134 s each on 16 vCPUs (Intel Xeon, Intel Xeon 6975P-C).", "PBEsol stresses of the perfect crystal, for its volume, in our DFT code (3 atoms): 15 s on 8 vCPUs (AMD EPYC).", "PBEsol search for lower electronic states in our DFT code, 2 runs (81 atoms): 106 to 440 s each on 16 vCPUs (AMD EPYC, Intel Xeon).", "RPBE stresses of the perfect crystal, for its volume, in our DFT code (3 atoms): 17 s on 8 vCPUs (AMD EPYC).", "RPBE search for lower electronic states in our DFT code, 2 runs (81 atoms): 236 to 372 s each on 16 vCPUs (AMD EPYC 9755, Intel Xeon 6975P-C).", "r²SCAN relaxation in our DFT code, 2 runs (225 atoms): 107 to 214 s each on 16 vCPUs (AMD EPYC).", "r²SCAN residual resistivity in our DFT code, 6 runs (81 to 225 atoms): 98 to 912 s each on 16 vCPUs (AMD EPYC, Intel Xeon, Intel Xeon 6975P-C, Intel Xeon Platinum 8488C).", "PBEsol residual resistivity in our DFT code (225 atoms): 208 s on 16 vCPUs (AMD EPYC).", "RPBE residual resistivity in our DFT code (225 atoms): 314 s on 16 vCPUs (Intel Xeon).", "LAK stresses of the perfect crystal, for its volume, in our DFT code (3 atoms): 19 s on 8 vCPUs (AMD EPYC).", "LAK residual resistivity in our DFT code (225 atoms): 627 s on 16 vCPUs (Intel Xeon).", "r²SCAN single point on the perfect supercell in our DFT code, 2 runs (81 to 225 atoms): 13 to 53 s each on 16 vCPUs (AMD EPYC).", "PBEsol single point on the perfect supercell in our DFT code (225 atoms): 41 s on 16 vCPUs (AMD EPYC).", "RPBE single point on the perfect supercell in our DFT code (225 atoms): 43 s on 16 vCPUs (AMD EPYC).", "r²SCAN stresses of the perfect crystal, for its volume, in our DFT code (3 atoms): 15 s on 8 vCPUs (AMD EPYC).", "PBEsol residual resistivity in our DFT code, in which at least one calculation stopped for want of memory: 486 s on 16 vCPUs (Intel Xeon).", "PBEsol residual resistivity in our DFT code (225 atoms): 26 s on one H100.", "RPBE residual resistivity in our DFT code, in which at least one calculation stopped for want of memory: 372 s on 16 vCPUs (AMD EPYC).", "RPBE residual resistivity in our DFT code (225 atoms): 23 s on one H100.", "LAK residual resistivity in our DFT code, in which at least one calculation stopped for want of memory: 253 s on 16 vCPUs (AMD EPYC).", "LAK residual resistivity in our DFT code (225 atoms): 36 s on one H100."]}